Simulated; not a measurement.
{"formula": "Ti3PdZn2", "space_group": "Pmmm", "property": "Bader charges", "method": {"name": "r²SCAN, with Bader's analysis of the density", "program": "our DFT code", "known_error": "In our tests on over 100 crystals, our DFT code's and VASP's mean charges of an element differed by 0.01 e in the median, and by about 0.3 e at most, in perchlorates, where our DFT code's match a calculation with all the electrons."}, "notes": ["Sites are numbered by element in the order of the structure's list, and are given only where an element's atoms differ by 0.05 e or more.", "A Bader charge is not an oxidation state: in a salt it's usually smaller, and in an alloy it also counts how the atoms share the space.", "Our own script averages the atoms' charges, and gives any maximum of the density on a bond between two like atoms of a non-metal or metalloid to those atoms.", "Electrons between the atoms, as in an electride, count as an atom's unless the density has a maximum there.", "The remaining notes are on the crystal's structure and ground state.", "r²SCAN can give a metal moments that are too large, or that the real one lacks, and can choose the wrong order."], "caution": "The crystal's structure or ground state is in some doubt; see the notes after the results.", "structure": {"cell": {"a": 2.809, "b": 3.895, "c": 8.441}, "sites": [["Ti", "1a", 0, 0, 0], ["Ti", "2q", 0, 0, 0.3326], ["Pd", "1h", 0.5, 0.5, 0.5], ["Zn", "2t", 0.5, 0.5, 0.1675]], "relaxed_in": "r²SCAN", "starting_structure": "a calculated one from the Alexandria database"}, "values": {"mean_charges_e": {"Ti": 1.09, "Pd": -1.42, "Zn": -0.92}, "charges_of_unlike_sites_e": {"Ti1": 0.99, "Ti2": 1.13}, "mean_basin_volumes_Å3": {"Ti": 11.7, "Pd": 21.1, "Zn": 18.0}}, "ground_state": {"method": "r²SCAN", "program": "our DFT code", "energy_above_hull_meV_per_atom": 26, "magnetic_order": "antiferromagnetic"}, "notes_on_the_results": {"notes": ["The remaining notes are on the crystal's structure and ground state.", "The crystal's relaxation began in space group P4/mmm with 6 atoms in the primitive cell, and didn't keep that symmetry.", "Against the structure on which the magnetic orders were first compared, the lowest one's relaxation strains the crystal by up to 19.0%."]}, "run_times": {"this_property": ["Our DFT code, r²SCAN single point with Bader charges (12 atoms, 512 k-points, spin-polarised): 37 s on 16 vCPUs (Intel Xeon)."]}}